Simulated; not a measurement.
{"material": "amorphous Ge₃₇In₁₂Te₅₁", "family": "selector and phase-change alloys", "design": {"base": "Te", "second": "In", "second_percent": 12, "third": "Ge", "third_percent": 37, "fourth": null, "fourth_percent": 0}, "nominal_atomic_percent": {"Ge": 37.0, "In": 12.0, "Te": 51.0}, "method": "One cell of this glass, which learned potentials quenched from the melt and DFT then relaxed. One cell's values scatter about the glass's. The melts were cooled under a load, which was chosen to bring six trial glasses near their measured densities. So fast a quench leaves more disorder than a real glass has, and the composition may really crystallise or unmix. The cells were relaxed in r²SCAN+rVV10 at one k-point, without spin, first by VASP and then more tightly by our DFT code, which moved this cell's atoms by up to 1.12 Å. The density, the neighbours, the spectrum and HSE06's levels are our DFT code's, of the cells as it left them. The moduli, the formation energy and any dielectric constant are VASP's, of the cells as VASP had left them. A cell counts as relaxed if no force is over 0.15 eV/Å. A learned potential proposes how the ions follow a strain or a field, and directions in which it slides are pinned. That can leave one cell's modulus a fifth too high. The moduli are Voigt's averages, an upper bound. Neighbours are counted within 0.4 Å of the sum of their covalent radii but not across four-membered rings, and their means are over the atoms. The mean bond length averages each kind of bond's median. The formation energy is from the elements' crystals and molecules, whose runs had their own cutoff and k-meshes, with no correction. The electrons' responses are plain r²SCAN's. The spectrum is our DFT code's, of independent electrons on a 2×2×2 mesh, with the empty bands raised by HSE06's shift. Tauc's line is fitted where α is 100,000 to 400,000 per cm. The index is at 1550 nm, from that spectrum alone. The index leaves out the defects' absorption, below the Tauc gap or under 0.25 eV in r²SCAN. A nearly gapless cell's index can be a fifth from the others'. The gap between a cell's HSE06 levels is left out where its gap at Γ in r²SCAN+rVV10 is under 0.25 eV, as such a cell may have a lower state with spin.", "check_against_measurements": {"summary": "Against measurements on chalcogenide films and glasses, this method's mean error, and its root-mean-square error in a change, were: density 3% low and 4% (32 cases, and 1 with no value); Young's modulus 14% low and 20% (32 cases); index 7% high and 11% (18 cases); dielectric constant κ 4% high and 24% (8 cases, and 2 with no value); Tauc gap 22% low and 29% (27 cases). Over amorphous materials of all sorts, they were 1% high and 2% for 50 bond lengths, and 1% high and 13% for 53 coordination numbers. Between like materials the Tauc gap did no better than predicting no change. There were too few cases to judge dielectric constant κ. No formation energy or thermal conductivity was compared. The check didn't have our DFT code's relaxation, spectra and levels, so the errors with those are untested.", "properties": {"density": {"bar": "met", "least_change_taken_as_resolved": "10%"}, "Young's modulus": {"bar": "missed, with an error in a change of 20%, against a bar of 13% and 44% for predicting no change", "least_change_taken_as_resolved": "22%"}, "refractive index": {"bar": "missed, with an error in a change of 11%, against a bar of 3.5% and 22% for predicting no change", "least_change_taken_as_resolved": "13%"}, "mean bond length": {"bar": "missed, with an error in a change of 2.7% among films, against a bar of 2% and 22% for predicting no change", "least_change_taken_as_resolved": "4%"}, "mean coordination number": {"bar": "missed, with an error in a change of 13% (15% among films), against a bar of 10% and 69% for predicting no change", "least_change_taken_as_resolved": "17%"}}, "failed": {"Tauc gap, between like materials": "an error in a change of 29%, against a bar of 9% and 24% for predicting no change"}}, "atoms_in_the_cell": {"Ge": 37, "In": 12, "Te": 51}, "density_g_per_cm3": 5.675, "youngs_modulus_gpa": null, "mean_coordination": 3.14, "mean_bond_length_angstrom": 2.766, "formation_energy_ev_per_atom": -0.017, "refractive_index": 4.59, "tauc_gap_ev": 0.416, "bulk_modulus_gpa": null, "shear_modulus_gpa": null, "hse06_gap_between_levels_at_gamma_ev": null, "failures": ["It gave no response to a field. As VASP had left it, its gap in r²SCAN is under 0.25 eV, which is too narrow for a finite field."], "structure_from_the_learned_potential": {"cubic_cell_side_angstrom": 14.552, "positions_angstrom": {"Ge": [[7.396, 4.427, 6.146], [5.248, 6.793, 13.634], [8.402, 3.076, 13.684], [5.59, 1.148, 6.247], [0.045, 14.145, 13.039], [11.36, 10.516, 0.931], [10.662, 6.835, 0.019], [4.903, 2.932, 9.662], [0.452, 11.266, 3.663], [8.531, 4.696, 9.746], [4.338, 11.054, 5.422], [5.275, 12.363, 0.672], [1.948, 13.443, 6.709], [13.989, 8.488, 12.975], [2.545, 8.83, 1.56], [10.055, 7.574, 8.36], [4.955, 4.427, 3.015], [0.941, 1.58, 9.777], [10.882, 6.026, 12.159], [0.879, 3.082, 3.236], [5.118, 6.779, 4.022], [8.701, 0.242, 4.618], [3.949, 7.551, 6.486], [6.228, 12.028, 12.928], [11.752, 0.335, 9.56], [12.614, 1.681, 1.1], [2.05, 4.69, 0.1], [8.25, 13.738, 8.643], [8.309, 8.372, 6.579], [13.586, 12.614, 11.232], [1.263, 13.585, 2.735], [12.316, 0.905, 3.502], [13.999, 3.966, 5.387], [6.573, 6.086, 8.378], [9.468, 4.26, 2.641], [8.035, 13.931, 2.262], [7.051, 13.778, 11.173]], "In": [[4.796, 13.222, 9.362], [10.912, 11.179, 7.393], [14.288, 8.46, 6.851], [14.326, 4.178, 13.119], [2.645, 6.059, 10.717], [3.87, 1.223, 13.552], [7.723, 9.441, 1.458], [9.757, 12.928, 0.412], [2.658, 11.224, 12.448], [13.828, 7.021, 2.584], [12.069, 2.664, 8.181], [10.943, 12.09, 11.242]], "Te": [[7.142, 3.027, 3.665], [12.709, 13.606, 0.446], [10.226, 8.516, 2.304], [13.951, 9.76, 1.641], [5.228, 8.042, 1.573], [8.329, 10.59, 13.521], [11.476, 2.851, 5.112], [8.987, 7.357, 10.768], [6.153, 1.731, 11.826], [12.9, 6.563, 5.239], [2.286, 9.432, 4.303], [3.119, 11.283, 7.897], [6.593, 11.602, 2.873], [1.865, 5.905, 2.566], [10.274, 3.455, 11.691], [5.49, 0.323, 1.297], [9.504, 14.299, 12.412], [13.358, 6.385, 11.211], [12.238, 9.053, 8.853], [1.555, 1.86, 0.632], [5.052, 10.105, 11.643], [7.784, 6.773, 4.477], [10.333, 5.019, 7.714], [5.485, 5.544, 10.731], [12.402, 5.105, 1.068], [8.313, 5.565, 0.404], [3.405, 0.937, 7.92], [8.85, 11.121, 9.558], [11.495, 9.581, 12.944], [2.759, 11.551, 0.741], [3.336, 2.724, 4.194], [9.858, 1.916, 1.231], [13.432, 1.658, 11.82], [14.08, 13.671, 8.861], [6.896, 13.229, 6.305], [0.379, 10.282, 11.069], [0.094, 3.828, 8.071], [2.408, 3.376, 11.467], [9.27, 10.373, 5.288], [3.487, 13.441, 4.387], [10.621, 13.995, 7.265], [10.846, 13.247, 3.823], [4.649, 4.92, 6.806], [2.741, 13.936, 11.573], [0.082, 0.571, 4.695], [7.303, 2.249, 8.164], [2.568, 7.392, 13.276], [6.042, 8.753, 7.95], [4.806, 4.268, 0.287], [13.771, 11.114, 5.962], [2.0, 7.719, 8.523]]}}, "structure_relaxed_by_dft": {"cubic_cell_side_angstrom": 14.571, "positions_angstrom": {"Ge": [[6.956, 4.629, 6.297], [5.297, 6.614, 13.627], [9.277, 2.772, 13.764], [4.971, 0.743, 5.484], [0.325, 14.267, 13.271], [11.254, 10.246, 0.911], [10.38, 6.579, 14.336], [5.696, 2.376, 10.118], [0.467, 11.52, 3.532], [8.901, 4.302, 8.841], [5.002, 11.451, 5.927], [4.999, 12.458, 0.767], [1.91, 13.59, 6.771], [13.984, 8.335, 13.097], [2.314, 8.856, 1.315], [10.016, 7.732, 8.157], [4.486, 4.696, 3.076], [1.076, 1.157, 9.845], [10.904, 5.607, 11.895], [0.526, 3.162, 3.327], [4.601, 7.148, 4.147], [8.599, 0.229, 4.452], [4.24, 7.682, 6.798], [6.388, 12.102, 13.29], [11.845, 14.476, 9.387], [12.658, 1.61, 0.862], [1.936, 5.33, 14.298], [7.799, 13.844, 9.532], [8.075, 8.637, 6.743], [13.788, 12.477, 11.552], [1.004, 13.92, 2.347], [12.237, 1.142, 3.395], [13.914, 4.105, 5.495], [7.227, 6.135, 9.111], [9.075, 4.274, 2.733], [7.577, 13.605, 2.461], [7.705, 13.908, 12.069]], "In": [[5.042, 13.529, 9.305], [10.501, 11.325, 7.569], [0.485, 8.646, 5.959], [14.551, 4.05, 12.866], [3.452, 5.684, 10.162], [3.667, 1.369, 13.679], [7.586, 9.283, 1.742], [9.603, 12.561, 0.985], [2.677, 11.348, 12.173], [13.482, 6.973, 2.274], [12.475, 2.321, 8.385], [11.157, 12.061, 11.326]], "Te": [[6.696, 3.306, 3.852], [13.229, 13.457, 0.775], [10.14, 8.186, 2.284], [13.842, 9.764, 1.599], [5.048, 7.999, 1.447], [8.234, 10.337, 13.787], [11.433, 2.793, 5.366], [9.159, 7.367, 10.626], [6.838, 1.76, 12.678], [13.093, 6.748, 5.074], [2.414, 9.694, 3.963], [3.258, 11.607, 8.062], [6.103, 11.359, 2.968], [1.683, 6.229, 2.236], [10.529, 3.273, 10.598], [5.429, 0.343, 1.567], [10.132, 14.066, 13.179], [13.453, 6.282, 11.211], [12.136, 9.172, 8.454], [0.956, 1.938, 0.73], [5.24, 10.565, 11.52], [7.239, 7.053, 4.748], [10.408, 5.439, 6.984], [6.15, 4.917, 11.169], [12.343, 4.894, 0.707], [8.101, 5.074, 0.243], [3.516, 1.088, 7.837], [8.781, 11.301, 9.9], [11.495, 9.425, 12.917], [2.487, 11.814, 0.389], [2.96, 2.994, 4.376], [9.42, 1.748, 1.728], [13.444, 1.583, 11.874], [14.235, 13.256, 9.068], [6.876, 13.463, 6.393], [0.39, 10.089, 11.141], [14.473, 4.216, 8.089], [2.466, 3.312, 11.352], [9.188, 10.417, 5.29], [3.412, 13.297, 4.466], [10.92, 13.963, 6.982], [10.88, 13.378, 3.685], [4.41, 5.042, 7.309], [2.868, 14.072, 11.308], [14.564, 0.691, 4.575], [7.515, 2.243, 8.013], [2.778, 7.356, 12.668], [6.009, 9.184, 8.239], [4.372, 4.283, 0.194], [13.889, 11.2, 5.832], [1.999, 7.857, 8.264]]}}, "structure_as_vasp_had_left_it": {"cubic_cell_side_angstrom": 14.564, "positions_angstrom": {"Ge": [[7.213, 4.534, 6.22], [5.357, 6.634, 13.712], [8.712, 2.473, 13.523], [5.46, 1.19, 6.051], [0.212, 14.17, 13.248], [11.237, 10.222, 0.807], [10.534, 6.552, 14.4], [5.147, 2.695, 9.775], [0.218, 11.512, 3.588], [8.594, 4.485, 9.586], [4.391, 11.218, 5.405], [5.217, 12.441, 0.619], [1.961, 13.544, 6.551], [13.979, 8.314, 13.049], [2.452, 9.05, 1.559], [10.019, 7.484, 8.285], [4.823, 4.574, 3.092], [1.041, 1.187, 9.931], [11.032, 5.621, 12.028], [0.763, 3.174, 3.218], [4.935, 6.988, 4.079], [8.732, 0.303, 4.396], [3.93, 7.838, 6.691], [6.327, 12.054, 12.952], [11.892, 0.376, 9.522], [12.681, 1.603, 0.994], [1.976, 5.345, 0.083], [7.895, 13.696, 8.77], [8.204, 8.514, 6.722], [13.629, 12.587, 11.397], [1.26, 13.888, 2.701], [12.42, 1.073, 3.491], [13.99, 4.26, 5.314], [6.563, 6.096, 8.509], [9.337, 4.242, 2.508], [7.919, 13.675, 2.313], [7.52, 13.829, 11.439]], "In": [[4.971, 13.107, 9.284], [10.761, 11.333, 7.53], [14.331, 8.655, 6.815], [0.027, 3.99, 13.189], [3.038, 5.875, 10.483], [3.753, 1.316, 13.626], [7.739, 9.406, 1.454], [10.038, 12.758, 0.875], [2.573, 11.364, 12.341], [13.597, 7.091, 2.427], [12.38, 2.677, 8.12], [10.995, 11.944, 11.339]], "Te": [[7.022, 3.132, 3.704], [12.97, 13.459, 0.675], [10.167, 8.326, 2.341], [13.867, 9.827, 1.487], [5.176, 8.108, 1.538], [8.24, 10.34, 13.458], [11.512, 2.944, 5.129], [9.11, 7.112, 10.718], [6.397, 1.674, 12.031], [12.833, 6.785, 5.174], [2.19, 9.757, 4.241], [3.046, 11.343, 7.789], [6.43, 11.458, 2.849], [1.819, 6.374, 2.55], [10.334, 3.137, 11.259], [5.765, 0.366, 1.289], [9.833, 14.134, 12.859], [13.584, 6.13, 11.244], [12.112, 9.024, 8.789], [1.236, 1.633, 0.787], [4.988, 10.337, 11.455], [7.618, 6.917, 4.668], [10.381, 4.988, 7.528], [5.871, 5.188, 10.939], [12.508, 4.907, 0.887], [8.209, 5.051, 0.059], [3.384, 0.941, 7.867], [8.748, 11.155, 9.708], [11.446, 9.303, 12.818], [2.614, 11.928, 0.565], [3.183, 2.944, 4.308], [9.818, 1.718, 1.582], [13.436, 1.613, 12.006], [14.104, 13.44, 8.893], [6.835, 13.406, 6.124], [0.32, 10.184, 11.161], [0.189, 4.111, 7.864], [2.452, 3.315, 11.56], [9.19, 10.44, 5.379], [3.61, 13.624, 4.275], [10.436, 14.171, 7.393], [11.026, 13.396, 3.938], [4.49, 5.096, 7.031], [2.819, 14.015, 11.316], [0.182, 0.868, 4.758], [7.302, 2.209, 8.094], [2.741, 7.416, 13.057], [6.023, 8.805, 8.278], [4.461, 4.275, 0.35], [13.494, 11.188, 5.843], [1.932, 7.863, 8.637]]}}, "notes_on_the_results": {"why_null": "Values of hse06_gap_between_levels_at_gamma_ev that aren't known to be sound are left out. Values of youngs_modulus_gpa, bulk_modulus_gpa and shear_modulus_gpa that aren't known to be sound are left out."}, "run_times": ["melt and quench on a learned NEP in LAMMPS, and an anneal on PET-MAD-S 1.6, 6 runs (100 atoms): 840 to 1,430 s each on 4 vCPUs (AMD EPYC, Intel Xeon).", "r²SCAN+rVV10 relaxation in our DFT code, 6 runs (100 atoms): 76 to 241 s each on 8 vCPUs (AMD EPYC).", "r²SCAN optical spectrum and HSE06 levels in our DFT code, 6 runs (100 atoms): 110 to 265 s each on 16 vCPUs (AMD EPYC, Intel Xeon)."]}